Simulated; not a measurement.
{"formula": "RbK2ZnCl5", "space_group": "I4/mcm", "property": "band gap", "method": {"name": "HSE06, without phonons or spin–orbit coupling, but for the values that name the coupling", "program": "dft"}, "notes": ["Coordinates of k are in the reciprocal axes of the conventional cell."], "values": {"band_gap_eV": 5.71, "gap_type": "indirect", "valence_top_at": "zone-boundary point k = (0, 0, 1)", "conduction_bottom_at": "Γ", "least_direct_gap_eV": 5.85, "least_direct_gap_at": "Γ", "band_gap_with_spin_orbit_eV": 5.7}, "structure": {"cell": {"a": 8.402, "c": 13.883}, "sites": [["Rb", "4a", 0, 0, 0.25], ["K", "8h", 0.16, 0.66, 0], ["Zn", "4b", 0, 0.5, 0.25], ["Cl", "4c", 0, 0, 0], ["Cl", "16l", 0.1481, 0.6481, 0.3513]], "relaxed_in": "r²SCAN+rVV10", "starting_structure": "a calculated one from the Alexandria database"}, "ground_state": {"method": "r²SCAN+rVV10", "program": "dft", "energy_above_hull_meV_per_atom": 0, "band_gap_eV": 4.89, "magnetic_order": "none"}, "notes_on_the_results": {"notes": ["The gap with spin–orbit coupling is HSE06's, less the 0.01 eV that the coupling takes from the gap in r²SCAN on this structure."], "on_the_method": {"known_error": "In our tests on ten ionic halides to which it gave 4 to 6 eV, HSE06 was 1.1 to 2.6 eV narrower than the measured band gap."}}, "run_times": {"this_property": ["HSE06 single point with band energies (18 atoms, 16 k-points, bands at 2 k-points): 36 s on 16 vCPUs (Intel Xeon).", "r²SCAN single point, 2 runs (18 atoms): 12 s (3×3×3 k-mesh) and 18 s (75 k-points) on 4 vCPUs (Intel Xeon).", "r²SCAN single point with band energies (18 atoms, 3×3×3 k-mesh, bands at 37 k-points): 12 s on 16 vCPUs (Intel Xeon).", "r²SCAN single point with band energies, 2 runs (18 atoms, 3×3×3 k-mesh): 14 s (bands at 6 k-points) and 18 s (bands at 12 k-points) on 4 vCPUs (Intel Xeon).", "r²SCAN+SOC single point with band energies (18 atoms, 3×3×3 k-mesh, with a search for the band edges over many further k-points): 18 s on 16 vCPUs (Intel Xeon).", "Together these used 22 vCPU-minutes.", "Of these, the runs added for a study of the band edges with spin–orbit coupling (methods run: r²SCAN, r²SCAN+SOC) used 12 vCPU-minutes.", "A calculation may also rest on runs that weren't added for it."]}}